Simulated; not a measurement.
{"formula": "MoPt2", "space_group": "Immm", "property": "electron–phonon coupling and superconductivity", "method": {"name": "An attempt at harmonic phonons and their coupling to the electrons by linear response in r²SCAN, without spin–orbit coupling", "program": "dft", "known_error": "In our tests, several metals that have been made had an imaginary phonon in PBEsol, and of the 48 that didn't, three had one in r²SCAN."}, "values": {"electron_phonon_coupling_lambda": null, "superconducting_temperature_K": null}, "structure": {"cell": {"a": 2.761, "b": 3.952, "c": 8.308}, "sites": [["Mo", "2a", 0, 0, 0], ["Pt", "4i", 0, 0, 0.3367]], "relaxed_in": "r²SCAN", "starting_structure": "a calculated one from the Materials Project"}, "ground_state": {"method": "r²SCAN", "program": "dft", "energy_above_hull_meV_per_atom": 0, "magnetic_order": "none"}, "notes_on_the_results": {"notes": ["No value is given. In r²SCAN it has an imaginary harmonic phonon, of 12.7i meV at q = (0.5, 0.5, 0) in the reciprocal axes of the cell that is given. The crystal may distort, or be held by its atoms' own motion, or the functional may be wrong. In that phonon, Mo has 95% of the atoms' mean square displacement. That displacement is 93% along a. Of the mean square motion between Mo and its nearest neighbours (Pt and Mo), 50% is along the bonds and the rest across them. The run stops at the first phonon past about 2.5i meV, so any that it hadn't reached may be more strongly imaginary. Spin–orbit coupling is left out, which may matter with Pt."]}, "run_times": {"this_property": ["r²SCAN single point (3 atoms, 192 k-points): 5 s on 4 vCPUs (AMD EPYC).", "r²SCAN relaxation (3 atoms, 960 k-points, 4 steps): 10 s on 4 vCPUs (AMD EPYC).", "r²SCAN relaxation (3 atoms, 4,608 k-points, 4 steps): 12 s on 16 vCPUs (AMD EPYC).", "r²SCAN DFPT electron–phonon coupling with its ground state, Boltzmann resistivity and Eliashberg equations, stopped early after an imaginary phonon (3 atoms, 864 k-points, 32-point q-mesh): 5.9 min on 60 vCPUs (AMD EPYC).", "Together these used 6.0 vCPU-hours."]}}